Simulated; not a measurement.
{"formula": "GdNi0.5Fe0.5O3", "space_group": "Pnma", "property": "random alloy", "of": {"alloy": "GdNi1-xFexO3", "x": 0.5}, "method": {"name": "r²SCAN+U (U = 2.5 eV on Fe and 2.4 eV on Ni) on a special quasirandom cell of 80 atoms, at 0 K and without the entropy of mixing", "program": "The DFT code, and icet 4.0 for the arrangement", "known_error": "We have no test on such alloys, and in our tests on eight alloys of two metals, the mixing energy missed the measured or fitted one by 17 meV per atom on average, and by 48 in Cu–Au."}, "notes": ["r²SCAN+U can choose the wrong magnetic order for an end member, or give one to a crystal that really has none.", "The distances are means over each shared site's 6 nearest atoms.", "The formation energy is relative to ferromagnetic hcp Gd, Fe's fitted energy, Ni's fitted energy and O₂'s fitted energy."], "caution": "Some of these results are doubtful; see the notes after them.", "structure": {"cell": {"a": 5.6, "b": 7.582, "c": 5.299}, "sites": [["Gd", "4c", 0.0678, 0.25, 0.4831], [{"Ni": 0.5, "Fe": 0.5}, "4a", 0, 0, 0], ["O", "4c", 0.4726, 0.25, 0.5973], ["O", "8d", 0.1966, 0.5502, 0.6993]], "relaxed_in": "r²SCAN+U", "starting_structure": "one between the relaxed GdNiO3 and GdFeO3, both begun in the structure of GdNiO3, which is a calculated one from the Materials Project"}, "values": {"mixing_energy_meV_per_atom": 14.8, "interaction_parameter_eV_per_shared_site": 0.297, "formation_energy_eV_per_atom": -2.616, "net_spin_moment_μB_per_atom": 2.0, "mean_sizes_of_spin_moments_in_atomic_spheres_μB": {"Gd": 6.86, "Fe": 3.81, "Ni": 1.39, "O": 0.07}, "density_g_per_cm3": 7.75, "volume_Å3_per_atom": 11.25, "volume_above_vegards_law_percent": 0.5, "mean_nearest_neighbour_distances_Å": {"Ni–O": 2.0, "Fe–O": 1.99}}, "ground_state": {"method": "r²SCAN+U", "program": "dft", "energy_above_hull_meV_per_atom": 15}, "notes_on_the_results": {"notes": ["The cell has no gap in r²SCAN+U, so HSE06 wasn't run.", "The mixing energy takes the end members on the cell's own k-points, and would be 14.7 meV per atom with them on their usual meshes. In our tests on small cells of metals, the k-points left errors of up to 4 meV per atom in the mixing energy.", "The cell's spins were started in the ferromagnetic order that was found for GdNiO3, with its ions' orbitals filled as in the end members. Another cell, which was started in GdFeO3's order, gave a mixing energy of 22.9 meV per atom, at x = 0.5. No other start was tried, so a lower state may exist, and a real alloy's spins may be disordered. The mixing energy is taken from each end member's own lowest state, which for GdFeO3 is antiferromagnetic.", "The cell comes out as a metal with its U, which suits insulators: a U favours moments, and an order of charges or orbitals that would open a gap can be missed.", "The structure is the supercell's average, in GdNiO3's symmetry, and the atoms lie up to 0.08 Å from its sites. A learned potential took the relaxation's first steps, and DFT finished it.", "Another structure of this formula, one built by analogy with a form of La₂NiFeO₆, in space group P2_1/c, lies 3 meV per atom below the crystal, which counts as a tie, and has nearly the same volume."]}, "run_times": {"this_property": ["r²SCAN+U single point, 11 runs (20 atoms, spin-polarised): from 11 s (24 k-points, light settings) to 2.5 min (400 k-points) on 4 vCPUs, summing to 6.2 min.", "r²SCAN+U single point, 20 runs (spin-polarised): from 15 s (20 atoms, 144 k-points, light settings) to 3.8 min (40 atoms, 200 k-points) on 16 vCPUs, summing to 14 min.", "r²SCAN+U search for the lowest filling of the orbitals, 4 runs (20 atoms, 18 k-points, spin-polarised, light settings): 27 s to 1.8 min each on 4 vCPUs, summing to 3.9 min.", "r²SCAN+U relaxation, 3 runs (20 atoms, spin-polarised): from 74 s (200 k-points, 6 steps) to 5.8 min (96 k-points, 9 steps) on 4 vCPUs, summing to 9.2 min.", "r²SCAN+U relaxation, 2 runs (spin-polarised): 58 s (20 atoms, 400 k-points, 5 steps) and 2.2 min (40 atoms, 48 k-points, 9 steps) on 16 vCPUs (AMD EPYC).", "r²SCAN+U relaxation, 3 runs (20 atoms, 400 k-points, spin-polarised): from 6 s to 7 s (both of those: 4 steps) on one H100 GPU, summing to 19 s.", "r²SCAN+U single point with band energies, 2 runs (20 atoms, 400 k-points, spin-polarised): 35 s (bands at 205 k-points) and 61 s (bands at 17 k-points) on 16 vCPUs (AMD EPYC).", "r²SCAN+U single point with band energies, 2 runs (20 atoms, 400 k-points, spin-polarised): 85 s (bands at 69 k-points) and 1.9 min (bands at 35 k-points) on 4 vCPUs.", "The learned potential PET-OMat, first guess at the structure, which DFT may not use (20 atoms): 9 s on 4 vCPUs (AMD EPYC).", "r²SCAN+U single point, 27 runs (20 atoms, spin-polarised): from 18 s (36 k-points, light settings) to 55 s (36 k-points) on 4 vCPUs (Intel Xeon), summing to 16 min.", "r²SCAN+U single point, 24 runs (spin-polarised): from 5 s (20 atoms, 36 k-points, light settings) to 22 min (80 atoms, 120 k-points) on 16 vCPUs, summing to 46 min.", "r²SCAN+U relaxation, 6 runs (spin-polarised): from 27 s (20 atoms, 36 k-points, 5 steps) to 33 min (80 atoms, 60 k-points, 8 steps) on 16 vCPUs, summing to 50 min.", "r²SCAN+U single point with band energies, 2 runs (20 atoms, 180 k-points, spin-polarised): 25 s (bands at 5 k-points) and 38 s (bands at 102 k-points) on 16 vCPUs (AMD EPYC).", "The learned potential PET-OMat, relaxations of the shaken end members, with the choice of their supercell, 2 runs (80 atoms): 44 to 45 s each on 4 vCPUs (AMD EPYC).", "icet and the learned potential PET-OMat, search for a special quasirandom structure, and its relaxation to start DFT from, 2 runs (80 atoms): 55 to 56 s each on 4 vCPUs (AMD EPYC).", "r²SCAN+U relaxation, unconverged (80 atoms, 60 k-points, spin-polarised, 6 steps): 37 min on 16 vCPUs (AMD EPYC).", "Together these used 43 vCPU-hours and 19 s of an H100.", "Its runs, timed or not, include those on its pure end members."]}}